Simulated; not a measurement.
{"material": "amorphous Ge₁₁Si₅Te₆₈Se₁₆", "family": "infrared chalcogenide glasses", "design": {"base": "Te", "second": "Ge", "second_percent": 11, "third": "Se", "third_percent": 16, "fourth": "Si", "fourth_percent": 5}, "nominal_atomic_percent": {"Ge": 11.0, "Se": 16.0, "Si": 5.0, "Te": 68.0}, "method": "One cell of this glass, which learned potentials quenched from the melt and DFT then relaxed. One cell's values scatter about the glass's. The melts were cooled under a load, which was chosen to bring six trial glasses near their measured densities. So fast a quench leaves more disorder than a real glass has, and the composition may really crystallise or unmix. VASP then calculated the cells in r²SCAN+rVV10 at one k-point, without spin. A cell counts as relaxed if no force is over 0.15 eV/Å. A learned potential proposes how the ions follow a strain or a field, and directions in which it slides are pinned. That can leave one cell's modulus a fifth too high. The moduli are Voigt's averages, an upper bound. Neighbours are counted within 0.4 Å of the sum of their covalent radii but not across four-membered rings, and their means are over the atoms. The mean bond length averages each kind of bond's median. The formation energy is from the elements' crystals and molecules, whose runs had their own cutoff and k-meshes, with no correction. The electrons' responses are plain r²SCAN's. The spectrum is of independent electrons on a finer mesh, with the empty bands raised by HSE06's shift. Tauc's line is fitted where α is 100,000 to 400,000 per cm. The index is at 1550 nm, from that spectrum alone. The index leaves out the defects' absorption, below the Tauc gap or under 0.25 eV in r²SCAN. A nearly gapless cell's index can be a fifth from the others'.", "check_against_measurements": {"summary": "Against measurements on chalcogenide films and glasses, this method's mean error, and its root-mean-square error in a change, were: density 3% low and 4% (32 cases, and 1 with no value); Young's modulus 14% low and 20% (32 cases); index 7% high and 11% (18 cases); dielectric constant κ 4% high and 24% (8 cases, and 2 with no value); Tauc gap 22% low and 29% (27 cases). Over amorphous materials of all sorts, they were 1% high and 2% for 50 bond lengths, and 1% high and 13% for 53 coordination numbers. Between like materials the Tauc gap did no better than predicting no change. There were too few cases to judge dielectric constant κ. No formation energy or thermal conductivity was compared.", "properties": {"density": {"bar": "met", "least_change_taken_as_resolved": "10%"}, "Young's modulus": {"bar": "missed, with an error in a change of 20%, against a bar of 13% and 44% for predicting no change", "least_change_taken_as_resolved": "22%"}, "refractive index": {"bar": "missed, with an error in a change of 11%, against a bar of 3.5% and 22% for predicting no change", "least_change_taken_as_resolved": "13%"}, "mean bond length": {"bar": "missed, with an error in a change of 2.7% among films, against a bar of 2% and 22% for predicting no change", "least_change_taken_as_resolved": "4%"}, "mean coordination number": {"bar": "missed, with an error in a change of 13% (15% among films), against a bar of 10% and 69% for predicting no change", "least_change_taken_as_resolved": "17%"}}, "failed": {"Tauc gap, between like materials": "an error in a change of 29%, against a bar of 9% and 24% for predicting no change"}}, "atoms_in_the_cell": {"Ge": 11, "Se": 16, "Si": 5, "Te": 68}, "density_g_per_cm3": 5.147, "youngs_modulus_gpa": 18.05, "mean_coordination": 2.36, "mean_bond_length_angstrom": 2.627, "formation_energy_ev_per_atom": 0.002, "bulk_modulus_gpa": 14.162, "shear_modulus_gpa": 7.009, "failures": [], "structure_from_the_learned_potential": {"cubic_cell_side_angstrom": 15.05, "positions_angstrom": {"Ge": [[2.397, 8.61, 12.316], [7.536, 10.013, 14.195], [11.051, 9.638, 0.761], [10.277, 11.973, 13.097], [14.896, 14.579, 6.046], [12.48, 6.697, 8.85], [7.389, 6.422, 8.351], [1.31, 5.803, 0.345], [3.948, 5.656, 10.251], [0.431, 2.082, 14.927], [7.028, 11.491, 3.662]], "Se": [[0.398, 2.443, 12.544], [10.893, 5.666, 0.935], [8.977, 10.192, 12.325], [10.716, 5.197, 9.605], [9.23, 6.561, 12.704], [11.725, 12.126, 11.204], [6.524, 9.292, 4.624], [12.774, 5.156, 13.089], [12.829, 14.778, 13.67], [12.189, 8.631, 13.964], [8.571, 8.298, 9.302], [11.262, 11.956, 0.232], [12.0, 8.336, 10.566], [14.759, 14.201, 10.784], [14.302, 6.246, 1.433], [13.308, 2.614, 0.843]], "Si": [[10.057, 7.148, 10.616], [13.494, 13.064, 12.282], [12.945, 4.797, 0.307], [11.192, 6.605, 13.9], [13.884, 0.89, 11.976]], "Te": [[6.774, 12.446, 14.856], [0.995, 14.583, 0.137], [7.748, 14.881, 2.637], [9.589, 10.565, 6.622], [5.653, 8.445, 13.479], [11.184, 4.0, 4.271], [7.131, 14.403, 10.914], [0.978, 5.936, 12.779], [11.986, 7.314, 6.366], [14.362, 14.617, 3.515], [4.945, 1.828, 3.777], [14.247, 8.96, 6.307], [6.833, 1.241, 0.107], [13.469, 11.544, 8.52], [2.997, 7.624, 1.154], [10.03, 0.542, 10.617], [12.243, 9.146, 2.994], [6.522, 5.563, 0.094], [3.088, 8.057, 9.766], [3.16, 13.392, 11.429], [0.321, 9.915, 11.197], [7.919, 12.454, 8.978], [10.37, 0.502, 1.885], [8.831, 8.365, 5.141], [3.514, 1.655, 10.164], [4.62, 14.264, 2.655], [13.898, 3.692, 7.353], [5.325, 7.148, 6.947], [12.719, 11.975, 3.524], [3.554, 12.118, 9.016], [9.379, 12.393, 4.562], [2.409, 3.485, 0.86], [9.524, 0.92, 7.779], [5.416, 0.342, 8.573], [1.96, 5.511, 5.064], [11.654, 13.236, 7.361], [12.35, 2.334, 10.647], [6.487, 5.194, 10.456], [3.697, 0.188, 0.05], [6.521, 2.325, 12.436], [1.71, 12.685, 3.776], [8.64, 8.881, 1.202], [14.678, 11.235, 13.527], [5.363, 4.622, 5.866], [8.947, 14.151, 13.38], [2.129, 0.68, 6.512], [1.052, 8.069, 4.426], [2.658, 11.298, 14.992], [0.515, 12.131, 6.725], [2.253, 2.209, 4.207], [7.318, 2.447, 7.951], [14.33, 4.523, 4.727], [4.147, 10.915, 12.671], [13.145, 0.526, 7.656], [2.847, 3.882, 8.625], [7.828, 4.721, 4.497], [9.168, 2.845, 11.995], [5.393, 12.848, 5.354], [3.614, 10.732, 5.052], [5.029, 11.164, 1.596], [9.174, 4.963, 6.94], [14.861, 5.67, 9.02], [4.728, 5.839, 2.285], [0.016, 10.773, 2.613], [3.562, 4.931, 12.719], [11.178, 1.294, 4.384], [8.141, 3.527, 0.956], [5.866, 10.659, 9.5]]}}, "structure_relaxed_by_dft": {"cubic_cell_side_angstrom": 15.198, "positions_angstrom": {"Ge": [[2.4, 8.692, 12.637], [7.758, 9.953, 14.357], [11.252, 9.606, 0.674], [10.361, 12.017, 13.217], [0.035, 14.964, 6.061], [12.746, 6.864, 8.883], [7.422, 6.614, 8.383], [1.356, 5.797, 0.408], [4.031, 5.734, 10.418], [0.504, 2.148, 14.885], [6.731, 11.315, 3.989]], "Se": [[0.381, 2.47, 12.484], [11.064, 5.556, 0.708], [9.1, 10.21, 12.424], [10.98, 5.323, 9.533], [9.448, 6.555, 12.672], [11.846, 12.216, 11.36], [6.822, 8.945, 4.416], [13.054, 5.235, 13.072], [12.986, 14.928, 13.79], [12.447, 8.649, 14.047], [8.769, 8.404, 9.286], [11.315, 11.93, 0.191], [12.145, 8.487, 10.598], [14.705, 14.369, 10.769], [14.429, 6.211, 1.37], [13.505, 2.574, 0.619]], "Si": [[10.253, 7.219, 10.596], [13.627, 13.194, 12.398], [13.151, 4.783, 0.132], [11.409, 6.627, 13.885], [13.953, 0.904, 12.049]], "Te": [[7.221, 12.282, 0.282], [1.084, 14.797, 15.072], [7.779, 15.109, 2.637], [9.556, 10.795, 6.418], [5.716, 8.592, 13.514], [11.845, 3.92, 4.314], [7.159, 14.436, 11.069], [1.163, 5.993, 12.964], [12.182, 7.439, 6.38], [0.043, 0.009, 3.41], [4.948, 1.715, 3.814], [14.24, 9.28, 6.246], [6.927, 1.41, 15.153], [13.613, 11.816, 8.468], [2.965, 7.616, 1.389], [10.119, 0.476, 10.687], [12.317, 9.549, 3.034], [6.096, 5.707, 0.733], [3.056, 8.132, 10.065], [3.12, 13.646, 11.512], [0.416, 10.019, 11.394], [7.864, 12.424, 9.218], [10.357, 0.587, 1.894], [9.256, 8.424, 5.062], [3.384, 1.155, 10.405], [4.451, 14.503, 2.561], [14.016, 3.865, 7.511], [5.22, 7.171, 7.028], [13.105, 13.416, 3.137], [3.493, 12.204, 9.18], [9.092, 12.463, 4.232], [2.451, 3.454, 0.887], [9.424, 0.816, 7.878], [5.496, 0.315, 8.802], [2.105, 6.262, 5.45], [11.786, 13.398, 7.224], [12.358, 2.345, 10.773], [6.61, 5.45, 10.555], [3.789, 0.257, 15.19], [6.518, 2.289, 12.414], [1.986, 12.613, 3.899], [8.931, 8.494, 0.977], [14.986, 11.481, 13.668], [5.15, 4.49, 6.434], [8.854, 14.065, 13.697], [2.08, 1.181, 6.803], [0.781, 8.332, 4.218], [3.106, 11.358, 0.179], [0.553, 12.434, 6.591], [2.261, 2.389, 4.317], [7.397, 2.572, 8.198], [14.563, 4.503, 4.835], [4.5, 11.074, 12.929], [13.208, 0.601, 7.471], [2.905, 4.024, 8.804], [7.463, 4.677, 4.718], [9.2, 2.789, 11.955], [5.203, 12.383, 5.755], [3.246, 10.388, 5.148], [5.328, 10.465, 1.75], [9.062, 4.936, 6.975], [15.18, 5.824, 9.03], [4.243, 5.864, 3.07], [14.6, 11.138, 2.54], [3.756, 4.987, 12.903], [11.378, 1.179, 4.384], [7.963, 3.774, 0.992], [5.761, 10.692, 9.774]]}}, "run_times": ["melt and quench on a learned NEP in LAMMPS, and an anneal on PET-MAD-S 1.6, 6 runs (100 atoms): 645 to 1,289 s each on 4 vCPUs (AMD EPYC, Intel Xeon).", "r²SCAN+rVV10 relaxation in VASP, 6 runs (100 atoms): 1,452 to 3,169 s each on 16 vCPUs (AMD EPYC, Intel Xeon).", "r²SCAN response to a field in VASP, with no result, 2 runs: 108 to 248 s each on 16 vCPUs (AMD EPYC).", "r²SCAN+rVV10 elastic constants in VASP, 6 runs (100 atoms): 1,220 to 1,655 s each on 16 vCPUs (AMD EPYC, Intel Xeon).", "HSE06 levels in VASP, 4 runs (100 atoms): 247 to 334 s each on 16 vCPUs (AMD EPYC).", "r²SCAN optical spectrum in VASP, 4 runs (100 atoms): 827 to 1,310 s each on 16 vCPUs (AMD EPYC).", "r²SCAN response to a field in VASP, 2 runs (100 atoms): 1,619 to 3,864 s each on 16 vCPUs (Intel Xeon).", "r²SCAN+rVV10 force constants in VASP, 2 runs (100 atoms): 648 to 854 s each on 16 vCPUs (AMD EPYC, Intel Xeon)."]}